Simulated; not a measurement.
{"formula": "C20H24Cl4N6Zn2", "space_group": "P-1", "property": "refractive index and optical absorption", "method": {"name": "r²SCAN+rVV10 by independent particles, moved to HSE06's gap, without excitons, local fields, phonons or spin–orbit coupling", "program": "dft", "known_error": "In our tests on three crystals of molecules or rare-gas atoms the refractive index was 6 to 9% too high, partly because their relaxed cells are denser than the measured ones."}, "notes": ["Local fields, which are strong in a molecule or a molecular ion, would lower the index most along its bonds, and can halve the birefringence.", "The onsets rest on HSE06's gap, which is too narrow in such crystals, and leave out excitons, which lower a real edge and so take back much of that error, or reverse it. In our two tests, that gap lay 0.3 and 0.4 eV above the measured edge of absorption.", "The remaining notes are on the crystal's structure and ground state.", "In a crystal of molecules, the gap in r²SCAN+rVV10 was typically 35 to 45% narrower than by G₀W₀ in our tests."], "structure": {"cell": {"a": 7.204, "b": 9.335, "c": 9.604, "alpha": 108.66, "beta": 91.57, "gamma": 92.08}, "sites": [["N", "2i", 0.0038, 0.3011, 0.1175], ["N", "2i", 0.2578, 0.923, 0.9746], ["N", "2i", 0.4452, 0.8232, 0.2559], ["H", "2i", -0.0103, 0.5422, 0.3622], ["H", "2i", 0.0762, 0.195, 0.7547], ["H", "2i", 0.165, 0.9705, 0.187], ["H", "2i", 0.2248, 0.603, 0.3571], ["H", "2i", 0.1705, 0.431, 0.3904], ["H", "2i", 0.2495, 0.1281, 0.491], ["H", "2i", 0.2997, 0.4238, 0.8444], ["H", "2i", 0.3273, 0.5648, 0.1121], ["H", "2i", 0.3702, 0.3062, 0.5148], ["H", "2i", 0.3922, 0.1146, 0.9522], ["H", "2i", 0.4045, 0.1041, 0.1341], ["H", "2i", 0.4694, 0.1356, 0.4116], ["Zn", "2i", 0.1963, 0.7711, 0.769], ["C", "2i", 0.0113, 0.7774, 0.0278], ["C", "2i", 0.0935, 0.2616, 0.87], ["C", "2i", 0.123, 0.4211, 0.1674], ["C", "2i", 0.1284, 0.5047, 0.328], ["C", "2i", 0.1524, 0.9014, 0.0716], ["C", "2i", 0.2177, 0.3869, 0.9206], ["C", "2i", 0.2332, 0.4661, 0.0694], ["C", "2i", 0.3857, 0.1877, 0.5059], ["C", "2i", 0.407, 0.0383, 0.0172], ["C", "2i", 0.4801, 0.1805, 0.6374], ["Cl", "2i", 0.109, 0.8818, 0.6083], ["Cl", "2i", 0.4077, 0.5987, 0.6994]], "relaxed_in": "r²SCAN+rVV10", "starting_structure": "a measured one from the Crystallography Open Database"}, "values": {"refractive_index_at_long_wavelengths": 1.74, "electronic_permittivity": 3.02, "refractive_index_at_589_nm": 1.79, "refractive_index_at_589_nm_by_polarisation": {"at 42° from b": 1.62, "at 28° from c": 1.81, "at 46° from a": 1.91}, "birefringence_at_long_wavelengths": 0.24, "birefringence_at_589_nm": 0.294, "abbe_number": 19, "onset_of_direct_absorption_at_1_per_μm_eV": 3.8, "onset_above_band_gap_eV": 0.03, "onset_of_direct_absorption_at_10_per_μm_eV": 3.87, "direct_absorption_at_589_nm_per_μm": 0, "efficiency_of_an_ideal_solar_cell_0.5_μm_thick_by_direct_absorption_percent": 0.3}, "ground_state": {"method": "r²SCAN+rVV10", "program": "dft", "energy_above_hull_meV_per_atom": 196, "magnetic_order": "none"}, "notes_on_the_results": {"notes": ["Every transition is moved up by 0.84 eV, which makes the least direct gap 3.80 eV, as in HSE06. The band gap in HSE06 is 3.77 eV, and without phonons nothing is absorbed between the two.", "The transition across r²SCAN+rVV10's least direct gap, at Γ, is weak: its Kane energy 2|p|²/m is 0.80 eV, as a mean over polarisations. The first transition at that point whose mean Kane energy is 1 eV or more lies 2.21 eV higher. But absorption is strong just above that gap, so the transition across the least direct gap doesn't describe the edge.", "Some polarisation reaches 1 per μm at 3.80 eV, and at 4.21 eV all of them do, a spread of 0.41 eV. The first polarisation lies at 42° from b and the last at 41° from c, 85° apart.", "Up to 11 eV, the mean ε₂, smoothed by 0.1 eV, has 5 peaks, of which the lowest in energy and the most prominent are 1.8 at 4.2 eV, 1.3 at 5.4 eV, 1.5 at 6.8 eV and 3.5 at 9.2 eV."]}, "run_times": {"this_property": ["HSE06 single point with band energies (56 atoms, 18 k-points, bands at 7 k-points): 34 s on 32 vCPUs (Intel Xeon).", "r²SCAN+rVV10 single point with independent-particle optics (56 atoms, 36 k-points, 236 bands, k·p interpolation between the k-points): 80 s on 16 vCPUs (Intel Xeon).", "r²SCAN+rVV10 single point with independent-particle optics (56 atoms, 36 k-points, 1 k-point for the optics, 81 empty bands): 43 s on 16 vCPUs (Intel Xeon).", "Together these used 51 vCPU-minutes."]}}